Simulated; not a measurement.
{"film": "amorphous InGaZnO₄ of low density (5.53 g/cm³)", "defect": "an oxygen vacancy", "method": "Plane-wave PAW DFT in VASP 6.6.1, with the potentials In_d, Ga_d_GW, Zn, O and H, at 450 eV, in a periodic amorphous cell of about 72 metal atoms, made self-consistent at the one k-point (¼, ¼, ¼). Each run begins with a rough one in PBEsol, which in a charged cell gives a BRMIX warning, as it starts from neutral atoms. Every run is a single point at a structure that r²SCAN relaxed in our DFT code, in a cell that a learned potential had quenched. A defect's structure is a minimum from a search about one site. It needn't be the lowest there, nor its charge the stable one. The cell has one defect for about 100 O, and a uniform background cancels any charge. Its O are matched to the perfect film's by the least movement, which also names any vacant site, and a distance from the defect is from the nearest of that site and its H. The O K edge is the absorption of X-rays by one O's 1s electron, in the dipole approximation, as the mean of three polarisations. The cell is made self-consistent, without spin, with a whole 1s electron or half of one taken from that O and from the cell, in the meta-GGA r²SCAN or LAK. With that density held, the empty levels are found at four special k-points. A line's energy is its level, plus the cost in total energy of the whole hole in the same functional, plus one constant for each method, which puts crystalline ZnO's highest peak at 537.6 eV, the median of seven published spectra, which span 1.1 eV. Lines are Gaussians, 1 eV wide at half height, and there are no vibrations or excitations of a second electron. Everything is for 528 to 548 eV. The edge is where the cross-section first reaches 0.25 Mb, the mean energy is weighted by it, and a peak is a maximum that stands out by 3% of the highest. An initial-state shift is the depth of r²SCAN's 1s level with no hole, less the mean in the perfect cell. For that, the levels of the half of the atoms that lie furthest from the defect are aligned with the perfect cell's. The O is the hydroxyl's, or at a vacancy the one within 4 Å whose level the vacancy changes most, up or down. It's compared with the O at the same site of the perfect film. A film's spectrum would be the mean over all its O. The initial-state shifts aren't corrected for the charged defect's periodic images or background. In, Ga and Zn count as bonded to O within 2.65, 2.35 and 2.5 Å, and to H within 2.45, 2.2 and 2.25, and H to O within 1.3.", "film's_making": "The film is modelled by 8 cubic, periodic and stoichiometric cells of 168 atoms, with no surface and no hydrogen of their own. A learned potential cooled each from a melt, at 10 K/ps from 1,900 to 700 K, in a swollen box that it then released, which left it less dense, with wider voids. r²SCAN relaxed the cells to zero pressure, though a cube keeps a shear stress of about 1 GPa, and aged them: it put a vacancy (neutral, and +2) or a proton at each O, or a hydride beside each metal atom, relaxed, undid that and relaxed again, and kept any form that was over 0.04 eV lower with no O–O or metal–metal bond. A wider search can still find lower ones. A sputtered or ALD film isn't made so, and its structure may differ.", "known_errors": "At three sites in r²SCAN with a whole hole, a 3×3×3 mesh in place of the four k-points changed the cross-section by 1% on average, and moved the edge and peaks by at most 0.1 eV, though a faint peak can come or go. No larger cell was tried, and no second code has repeated a spectrum.", "lab_check": "Six measured peaks of crystalline β-Ga₂O₃, In₂O₃ and Mg(OH)₂ were compared with our nearest ones. On the scale that we had fixed beforehand, from the highest peaks of ZnO and MgO, r²SCAN's with a whole hole were 1.0 eV off on average, or 30% of the peaks' spacing, which misses our bar of 15%. That matched different peaks of MgO, so after seeing the spectra we set the scale here on ZnO alone. On it the miss is 0.5 eV (15%) with a whole hole in either functional, which is no fresh test. Half a hole does as well on the oxides, but gives no separate first peak in the hydroxide. The heights weren't checked, and we found no measured spectrum of a film like these or of a defect.", "series": "O K edges: oxygen vacancies in amorphous InGaZnO₄ of low density (5.53 g/cm³)", "cell": {"name": "cell 8, site 88", "atoms_with_no_defect": "In24 Ga24 Zn24 O96", "side_Å": 13.19, "film's_density_g/cm³": 5.53}, "charge": "+2", "metals_about_the_vacant_site_in_the_perfect_film": "InGa2", "atoms_within_4_Å_of_the_defect_or_described_below,_by_their_numbers_in_this_cell,_xyz_in_Å": "the vacant site: 0.00 0.00 0.00; In 9: 1.05 1.58 0.81; O 155: 1.29 1.84 -1.17; Ga 33: -2.29 1.01 0.60; O 88: 2.27 -0.85 -0.92; Ga 38: 0.89 -1.82 -1.65; O 77: 1.08 0.32 2.36; O 129: -0.37 -0.81 -2.52; O 79: -2.11 -0.44 1.75; O 104: -1.09 2.24 1.41; O 140: -2.90 0.42 -0.95; O 154: 0.83 -3.13 -0.41; In 10: -0.59 -0.63 3.20; Zn 62: -2.26 -0.64 -2.41; In 17: 2.74 0.76 -2.23; O 86: -1.20 3.19 -1.32; Ga 47: 0.49 3.30 -1.98", "O": "atom 104", "is": "the most changed O within 4 Å", "neighbours_(and_how_many_O_each_metal_has)": "Ga at 1.90 Å (4 O), Ga at 1.95 Å (4 O), Zn at 2.09 Å (4 O), In at 2.31 Å (4 O)", "from_the_defect_Å": 2.86, "in_the_perfect_film": "Ga at 1.90 Å (4 O), Ga at 1.97 Å (4 O), Zn at 2.09 Å (4 O), In at 2.36 Å (5 O)", "moved_from_there_Å": 0.18, "initial-state_shift_in_r²SCAN_eV": 1.58, "of_which_the_change_from_the_perfect_film_eV": 0.43, "absorption_in_the_perfect_film": {"cross-section_in_Mb_at_every_0.5_eV_from_528_eV": {"r²SCAN, whole hole": "0.00 0.00 0.00 0.00 0.00 0.00 0.00 0.01 0.03 0.09 0.27 0.73 1.32 1.61 1.51 1.18 0.90 0.81 0.87 0.88 0.71 0.56 0.51 0.50 0.48 0.41 0.39 0.45 0.50 0.49 0.46 0.43 0.41 0.40 0.38 0.37 0.34 0.31 0.28 0.28 0.29", "r²SCAN, half a hole": "0.00 0.00 0.00 0.00 0.00 0.00 0.00 0.02 0.05 0.13 0.30 0.60 0.92 1.26 1.50 1.38 1.18 1.14 1.16 1.14 0.96 0.77 0.69 0.69 0.60 0.51 0.54 0.62 0.65 0.62 0.56 0.53 0.50 0.50 0.49 0.45 0.41 0.35 0.33 0.34 0.32", "LAK, whole hole": "0.00 0.00 0.00 0.00 0.00 0.00 0.00 0.01 0.03 0.11 0.33 0.81 1.33 1.55 1.43 1.14 0.85 0.77 0.81 0.81 0.67 0.53 0.49 0.48 0.47 0.40 0.38 0.45 0.50 0.49 0.45 0.42 0.40 0.38 0.37 0.36 0.33 0.30 0.28 0.28 0.29"}, "peaks_in_eV_(and_Mb)": {"r²SCAN, whole hole": "534.6 (1.62), 537.3 (0.90), 542.2 (0.50)", "r²SCAN, half a hole": "535.1 (1.51), 542.0 (0.65)", "LAK, whole hole": "534.5 (1.55), 537.2 (0.83), 542.1 (0.50)"}, "edge_eV": {"r²SCAN, whole hole": 532.96, "r²SCAN, half a hole": 532.9, "LAK, whole hole": 532.86}, "mean_energy_eV": {"r²SCAN, whole hole": 538.51, "r²SCAN, half a hole": 538.89, "LAK, whole hole": 538.48}}, "absorption_with_the_defect": {"cross-section_in_Mb_at_every_0.5_eV_from_528_eV": {"r²SCAN, whole hole": "0.00 0.00 0.00 0.00 0.00 0.00 0.00 0.02 0.08 0.15 0.41 1.04 1.57 1.52 1.21 0.88 0.72 0.76 0.82 0.73 0.66 0.61 0.51 0.46 0.48 0.49 0.42 0.37 0.41 0.49 0.56 0.54 0.48 0.43 0.41 0.37 0.35 0.34 0.32 0.32 0.35", "r²SCAN, half a hole": "0.00 0.00 0.00 0.00 0.00 0.00 0.01 0.03 0.10 0.20 0.43 0.85 1.22 1.43 1.37 1.08 0.92 1.05 1.12 1.00 0.91 0.76 0.62 0.59 0.62 0.57 0.49 0.49 0.55 0.65 0.67 0.60 0.55 0.53 0.51 0.47 0.44 0.39 0.36 0.38 0.40", "LAK, whole hole": "0.00 0.00 0.00 0.00 0.00 0.00 0.00 0.03 0.08 0.17 0.52 1.17 1.51 1.34 1.06 0.83 0.76 0.79 0.77 0.64 0.62 0.58 0.49 0.44 0.46 0.48 0.40 0.37 0.43 0.51 0.56 0.52 0.45 0.40 0.38 0.36 0.35 0.33 0.31 0.32 0.35"}, "peaks_in_eV_(and_Mb)": {"r²SCAN, whole hole": "534.1 (1.61), 536.9 (0.82), 543.1 (0.57)", "r²SCAN, half a hole": "534.6 (1.45), 536.8 (1.13), 542.8 (0.68)", "LAK, whole hole": "534.0 (1.51), 543.0 (0.56)"}, "edge_eV": {"r²SCAN, whole hole": 532.78, "r²SCAN, half a hole": 532.66, "LAK, whole hole": 532.68}, "mean_energy_eV": {"r²SCAN, whole hole": 538.59, "r²SCAN, half a hole": 538.89, "LAK, whole hole": 538.56}}, "change_from_the_perfect_film_eV": {"edge": {"r²SCAN, whole hole": -0.18, "r²SCAN, half a hole": -0.24, "LAK, whole hole": -0.19}, "mean energy": {"r²SCAN, whole hole": 0.08, "r²SCAN, half a hole": 0.01, "LAK, whole hole": 0.08}}, "run_times": ["r²SCAN ground state, with core levels and field gradients, in VASP, 2 runs (167 to 168 atoms): 572 to 925 s each on 16 vCPUs (AMD EPYC).", "r²SCAN single point with a core hole, and its absorption at that density, in VASP, 2 runs (167 to 168 atoms): 2,208 to 2,662 s each on 16 vCPUs (AMD EPYC, Intel Xeon).", "r²SCAN single point with half a core hole, and its absorption at that density, in VASP, 2 runs (167 to 168 atoms): 2,401 to 2,479 s each on 16 vCPUs (AMD EPYC, Intel Xeon).", "LAK single point with a core hole, and its absorption at that density, in VASP, 2 runs (167 to 168 atoms): 2,269 to 3,324 s each on 16 vCPUs (Intel Xeon).", "LAK ground state, with core levels and field gradients, in VASP, 2 runs (167 to 168 atoms): 712 to 1,311 s each on 16 vCPUs (Intel Xeon)."]}